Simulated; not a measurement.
{"formula": "Sr2VO4", "space_group": "Pna2_1", "property": "surface energy and band edges", "of": {"face": "(1 0 0)", "terminations": ["SrO, with Sr at 0.12 Å, O at 0.24 Å, O at 1.09 Å, SrO at 1.20 Å, V at 1.42 Å, O at 1.70 Å, O at 1.91 Å, V at 2.19 Å, SrO at 2.41 Å, O at 2.52 Å, O at 3.37 Å, Sr at 3.49 Å, SrO at 3.61 Å, SrO at 4.64 Å, VO at 4.92 Å, O at 5.14 Å, O at 5.48 Å, VO at 5.70 Å, SrO at 5.98 Å, SrO at 7.02 Å, Sr at 7.14 Å, O at 7.26 Å and SrO2 at 8.18 Å beneath it as cut", "SrO, with VO at 0.28 Å, O at 0.50 Å, O at 0.84 Å, VO at 1.06 Å, SrO at 1.34 Å, SrO at 2.37 Å, Sr at 2.50 Å, O at 2.61 Å and O at 3.46 Å beneath it as cut"]}, "method": {"name": "r²SCAN+U (U = 1 eV on V) on a slab", "program": "dft"}, "notes": ["The cut breaks 18.7 Sr–O (2.50 to 2.93 Å) and 1.7 V–O (1.79 Å) bonds per nm², for the two new faces together.", "The slab's two sides differ, so its energy and stress are their means, and any pair of numbers is in the order of the terminations.", "With a U, the d or f electrons at a face may have several states, and no other was sought.", "The slab is bare and stoichiometric. A learned potential (PET-OMat) chose its cut.", "The remaining notes are on the crystal's structure and ground state.", "A crystal with this formula and space group has been made, but this one began from another, predicted structure, and needn't have the same arrangement of atoms.", "r²SCAN+U can choose the wrong magnetic order, or give one to a crystal that really has none.", "A U can give moments to a compound with one d electron that really has none, as it does the metal SrVO₃, and VO₂, whose ions really pair."], "caution": "Some of these results are doubtful; see the notes after them.", "values": {"mean_surface_energy_J_per_m2": null, "ionisation_energy_eV": null, "electron_affinity_eV": null}, "structure": {"cell": {"a": 14.03, "b": 5.805, "c": 10.136}, "sites": [["Sr", "4a", 0.0494, 0.2311, 0], ["Sr", "4a", 0.1205, 0.1903, 0.357], ["Sr", "4a", 0.1302, 0.7291, 0.778], ["Sr", "4a", 0.205, 0.6918, 0.1333], ["V", "4a", 0.0283, 0.2755, 0.6471], ["V", "4a", 0.2227, 0.6973, 0.4886], ["O", "4a", 0.012, 0.0647, 0.7693], ["O", "4a", 0.0274, 0.4694, 0.2173], ["O", "4a", 0.046, 0.7836, 0.0046], ["O", "4a", 0.1222, 0.8639, 0.5362], ["O", "4a", 0.1385, 0.3852, 0.5846], ["O", "4a", 0.1992, 0.1398, 0.1315], ["O", "4a", 0.209, 0.4501, 0.9251], ["O", "4a", 0.2426, 0.5073, 0.3536]], "relaxed_in": "r²SCAN+U (U = 1 eV on V)", "starting_structure": "a calculated one from the Open Quantum Materials Database", "slab": {"atoms": 112, "thickness_A": 28.1, "surface_cell": {"a": 5.81, "b": 10.14, "gamma": 90.0}}}, "ground_state": {"method": "r²SCAN+U", "program": "dft", "energy_above_hull_meV_per_atom": 8, "magnetic_order": "antiferromagnetic"}, "notes_on_the_results": {"notes": ["Those differ slightly, which adds to the error of any difference between the runs, and can by itself fail a check.", "As cut, the slab has an electric field inside, from a polar cut or from charge that passes between its sides, and it wasn't relaxed. Another termination of this face needn't have one. Such a field tilts a slab's levels, and makes its energy depend on its thickness. So its figures are unreliable, and none is given as a value.", "The remaining notes are on the crystal's structure and ground state.", "Another structure of this formula, a measured one (COD 1008477) in space group I4/mmm, lies 8 meV per atom below the crystal."], "on_the_method": {"known_error": "None applies, since it gives no value."}}, "run_times": {"this_property": ["The learned potential PET-OMat, first guess at the structure, which DFT may not use (56 atoms): 17 s on 4 vCPUs (AMD EPYC).", "The learned potential PET-OMat, screening and relaxations of candidate slabs, 7 runs: from 9 s (at most 96 atoms) to 15 min (at most 200 atoms, 11 faces) on 16 vCPUs (AMD EPYC), summing to 26 min.", "r²SCAN+U single point, 3 runs (168 atoms, spin-polarised, cell with vacuum): from 42 min to 72 min (both of those: 8 k-points) on 32 vCPUs, summing to 3.0 h.", "r²SCAN+U single point, 21 runs (spin-polarised): from 52 s (56 atoms, 24 k-points) to 18 min (112 atoms, 8 k-points, cell with vacuum) on 16 vCPUs (Intel Xeon), summing to 2.4 h.", "r²SCAN+U single point, 10 runs (spin-polarised, cell with vacuum): from 7.9 min (112 atoms, 40 k-points) to 69 min (168 atoms, 40 k-points) on 32 vCPUs, summing to 6.2 h.", "r²SCAN+U relaxation in a fixed cell, 12 runs (spin-polarised): from 1.8 min (56 atoms, 16 k-points, 6 steps) to 95 min (168 atoms, 8 k-points, cell with vacuum, 21 steps) on 16 vCPUs, summing to 4.6 h.", "r²SCAN+U relaxation in a fixed cell, 4 runs (spin-polarised): from 8.9 min (56 atoms, 320 k-points, 7 steps) to 65 min (168 atoms, 21 k-points, cell with vacuum, 9 steps) on 32 vCPUs, summing to 2.4 h.", "r²SCAN+U single point with band energies, 3 runs (spin-polarised): from 28 s (56 atoms, 8 k-points, bands at 1 k-point) to 31 min (168 atoms, 10 k-points, bands at 22 k-points, cell with vacuum) on 16 vCPUs (Intel Xeon), summing to 46 min.", "r²SCAN+U single point with band energies (168 atoms, 40 k-points, bands at 22 k-points, spin-polarised, cell with vacuum): 43 min on 32 vCPUs (Intel Xeon).", "HSE06 single point with band energies (56 atoms, 8 k-points, bands at 2 k-points, spin-polarised): 3.5 min on 32 vCPUs (Intel Xeon).", "HSE06 single point (56 atoms, 6 k-points, spin-polarised, cell with vacuum): 77 min on 16 vCPUs (Intel Xeon).", "HSE06 single point, 2 runs (112 atoms, spin-polarised, cell with vacuum): 4.3 h (6 k-points) and 7.8 h (8 k-points) on 32 vCPUs.", "HSE06 single point, with its SCF unconverged (112 atoms, 8 k-points, spin-polarised, cell with vacuum): 33 min on 32 vCPUs (AMD EPYC).", "r²SCAN+U single point, with its SCF unconverged (168 atoms, 8 k-points, spin-polarised, cell with vacuum): 93 min on 32 vCPUs (Intel Xeon).", "r²SCAN+U single point, out of memory, 2 runs (168 atoms, spin-polarised, cell with vacuum): 10 s (8 k-points) and 72 s (40 k-points) on 32 vCPUs.", "Together these used 1005 vCPU-hours.", "These runs were for 7 cuts of its faces together."]}}